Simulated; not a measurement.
{"formula": "Cs2Be2F7", "space_group": "C2/m", "property": "relaxed structure and formation energy", "method": {"name": "r²SCAN", "program": "dft", "known_error": "On oxides and halides in our tests, it missed measured formation enthalpies by 0.07 eV per atom and volumes by 1% on average. Its competing phases and elements may have used any of our builds. Put on one zero, their energies agreed within 0.13 meV per atom in nine of ten, but about one magnetic run in fifty ended in another state."}, "notes": ["A learned potential took the relaxation's first steps, and DFT finished it. No distortion of lower symmetry was looked for, except any that an order of spins or orbitals brings, so the crystal may be unstable against one.", "The hull is built from a list of measured and predicted phases of these elements, in the same method. Most of those were relaxed by a learned potential and then loosely by DFT, which in a few left the potential's cell as it was.", "A label such as F1 counts that element's sites, in the structure's order.", "The formation energy is relative to bcc Cs, hcp Be and F₂ molecules.", "Our list of phases has no other structure of this formula, so none was compared.", "r²SCAN can give a metal moments that are too large, or that the real one lacks, and can choose the wrong order."], "caution": "Some of these results are doubtful; see the notes after them.", "structure": {"cell": {"a": 8.011, "b": 8.935, "c": 5.205, "beta": 94.81}, "sites": [["Cs", "4g", 0, 0.2575, 0], ["Be", "4i", 0.1998, 0, 0.5513], ["F", "2c", 0, 0, 0.5], ["F", "4i", 0.2414, 0, 0.8384], ["F", "8j", 0.2252, 0.3684, 0.5933]], "relaxed_in": "r²SCAN", "before_relaxation": {"source": "a calculated one from the Alexandria database", "space_group": "C2/m", "cell": {"a": 8.15, "b": 8.996, "c": 5.392, "beta": 94.17}, "sites": [["Cs", "4g", 0, 0.2592, 0], ["Be", "4i", 0.1978, 0, 0.5463], ["F", "2c", 0, 0, 0.5], ["F", "4i", 0.2438, 0, 0.8228], ["F", "8j", 0.2302, 0.3683, 0.6026]]}}, "values": {"formation_energy_eV_per_atom": -3.021, "energy_above_hull_meV_per_atom": 59, "cohesive_energy_eV_per_atom": 4.39, "band_gap_eV": 0.0, "states_at_fermi_level_per_eV_per_atom": 0.12, "unenhanced_sommerfeld_coefficient_mJ_per_K2_per_mol_of_atoms": 0.28, "density_g_per_cm3": 3.73, "volume_Å3_per_atom": 16.87, "magnetic_order": "ferromagnetic", "kind_of_order_is_decided_in_this_method": false, "net_moment_μB_per_formula_unit": 1.0, "dimensions_of_bonding": 3, "is_polar": false, "nearest_neighbours_Å": {"Be–F": 1.5, "Cs–F": 3.06}, "neighbours": {"Cs": "10 F at 3.06 to 3.47 Å [2 more F at 3.58 Å]", "Be": "4 F (1 at 1.50, 2 at 1.54 and 1 at 1.60 Å) [BeF₄ tetrahedron, angles 99 to 115°]", "F1": "2 Be at 1.60 Å (180° apart) and 4 Cs at 3.47 Å", "F2": "1 Be at 1.50 Å and 4 Cs (2 at 3.07 and 2 at 3.16 Å)", "F3": "1 Be at 1.54 Å and 2 Cs at 3.06 and 3.13 Å"}, "shortest_distances_of_other_pairs_Å": {"Be–Be": 3.2, "Cs–Be": 3.73}, "lowest_mixture_of_other_formulas": [{"formula": "CsBeF3", "space_group": "Pnma", "share_of_atoms": 0.909, "formation_energy_eV_per_atom": -3.383, "structure_is_from": "the Materials Project"}, {"formula": "F2", "space_group": "C2/c", "share_of_atoms": 0.091, "formation_energy_eV_per_atom": -0.048, "structure_is_from": "the Materials Project"}], "energy_above_that_mixture_meV_per_atom": 59}, "notes_on_the_results": {"notes": ["The states at the Fermi level are averaged over about 0.1 eV. Its bands overlap so little that this average may be what gives it most of them, so they and the Sommerfeld coefficient are only rough.", "Through its 4 F, Be shares a corner with 1 Be (Be–F–Be 180°). That count leaves out Cs.", "The magnetic order is undecided, since the lowest states are too close to rank with confidence.", "Any gap is under 0.05 eV, as the valence and conduction bands touch or nearly do. The crystal's carriers and moments are those of holes in its anions' p bands. A functional without exact exchange spreads such holes too far, and so can a hybrid on the same symmetric structure. A real crystal would probably trap them, on single anions or in bonds between two, and not be a magnetic metal."]}, "run_times": {"relaxation_and_ground_state": ["The learned potential PET-MAD, first guess at the structure, which DFT may not use (11 atoms): 12 s on 4 vCPUs (AMD EPYC).", "r²SCAN single point, 2 runs (11 atoms): 17 s (160 k-points, light settings) and 21 s (48 k-points, spin-polarised) on 4 vCPUs (Intel Xeon).", "r²SCAN single point, 22 runs (spin-polarised): from 7 s (11 atoms, 160 k-points, light settings) to 49 s (22 atoms, 240 k-points) on 16 vCPUs (Intel Xeon), summing to 5.8 min.", "r²SCAN relaxation (11 atoms, 216 k-points, spin-polarised, 6 steps): 21 s on 16 vCPUs (Intel Xeon).", "r²SCAN single point with band energies, 3 runs (11 atoms, 480 k-points, spin-polarised): from 15 s (bands at 349 k-points) to 21 s (bands at 38 k-points) on 16 vCPUs, summing to 54 s.", "Together these used 1.9 vCPU-hours."]}}